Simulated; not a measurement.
{"formula": "Ba2MgGe2O7", "space_group": "P-42_1m", "property": "point defect", "of": {"defect": "Sb on Ge's site"}, "method": {"name": "HSE06 supercell at one k-point, with the atoms held where r²SCAN left them after a search in PBEsol, and corrected for its size", "program": "VASP 6.6.1, with our DFT code for the band gap and the permittivities, and pydefect 0.10.1 for the correction"}, "notes": ["Charges from +1 to −1 were calculated, in a supercell of 48 atoms whose images lie 10.1 Å apart. There, at one mean-value k-point, away from Γ, VASP relaxed eleven defect structures with PBEsol, and then, with r²SCAN, the best at each charge that the defect held. A relaxation stops, often at its first step in the second functional, once it is predicted to gain under 4 meV more in the first or 8 meV in the second, and that gain is counted. One that runs out of steps may have up to 50 meV left. The size correction (after Kumagai and Oba) uses a static permittivity of 7.7 to 8.9 by axis.", "Only the nearest neighbours are listed, so longer bonds may be left out.", "The remaining notes are on the crystal's structure and ground state.", "The gap in r²SCAN is typically 20 to 30% too narrow, by our tests."], "caution": "Some of these results are doubtful; see the notes after them.", "values": {"host_band_gap_eV": 5.52, "stable_charges": [1, 0, -1], "transition_levels": [{"charges": "+1/0", "above_valence_band_eV": 3.52, "below_conduction_band_eV": 2.0}, {"charges": "0/-1", "above_valence_band_eV": 3.97, "below_conduction_band_eV": 1.55}]}, "structure": {"cell": {"a": 8.388, "c": 5.562}, "sites": [["Ba", "4e", 0.1651, 0.6651, 0.4911], ["Mg", "2a", 0, 0, 0], ["Ge", "4e", 0.3589, 0.8589, 0.0421], ["O", "2c", 0, 0.5, 0.8394], ["O", "4e", 0.3612, 0.8612, 0.7315], ["O", "8f", 0.0792, 0.1829, 0.8142]], "relaxed_in": "r²SCAN", "starting_structure": "a calculated one from the Materials Project"}, "ground_state": {"method": "r²SCAN", "program": "our DFT code", "energy_above_hull_meV_per_atom": 0, "magnetic_order": "none"}, "notes_on_the_results": {"notes": ["VASP then ran HSE06 on three of the defect's structures and on the perfect cell, with the atoms held. Those are the states that were stable in r²SCAN or might become so, and the hybrid hasn't tested any other charge. The valence-band top is the perfect cell's highest level, moved by r²SCAN's step from its k-point to the true top, and the gap of 5.5 eV is HSE06's by our DFT code.", "As the Fermi level rises through the gap, the defect's charge goes from +1 to 0, then −1. (+1/0) lies 3.52 eV above the valence-band top and 2.00 eV below the conduction-band bottom. (0/−1) lies 3.97 eV above the valence-band top and 1.55 eV below the conduction-band bottom.", "Counting from the valence-band top, the study from r²SCAN's energies, in the same gap, has (+1/0) at 3.35 eV; (0/−1) at 3.92 eV.", "At a charge of +1, it has 4 O at 1.86 to 1.90 Å, where Ge had 4 O at 1.73 to 1.80 Å. At a charge of 0, with one unpaired electron and 94% of the atoms' spin on three O and one Sb, it has 4 O at 1.94 to 1.98 Å, where Ge had 4 O at 1.73 to 1.80 Å, and lies 0.3 Å off the site. At a charge of −1, it has 4 O at 2.00 to 2.07 Å, where Ge had 4 O at 1.73 to 1.80 Å, and lies 0.5 Å off the site.", "HSE06 often makes so wide a gap too narrow, by a few tenths of an eV or, in the widest, by over 2 eV, so levels may lie further from one edge or both than is given, and one just inside the true gap may be missed."], "on_the_method": {"known_error": "Twenty donors' levels were 0.13 eV from measured ones on average, but the eight deeper than 0.1 eV were 0.3 off and the worst 1.2."}}, "run_times": {"this_property": ["Our DFT code, r²SCAN single point (24 atoms, 24 k-points): 16 s on 4 vCPUs (AMD EPYC).", "Our DFT code, HSE06 single point with band energies (24 atoms, 16 k-points, bands at 1 k-point): 65 s on 16 vCPUs (AMD EPYC).", "Our DFT code, r²SCAN single point with band energies (24 atoms, 54 k-points, bands at 4 k-points): 25 s on 4 vCPUs (AMD EPYC).", "Our DFT code, r²SCAN DFPT Γ-point phonons, permittivity and Born charges with their ground state (24 atoms, 24 k-points, further k-points of its own for the field's response): 76 s on 16 vCPUs (AMD EPYC).", "pydefect, finite-size charge corrections, 12 runs: 2 to 3 s each on 4 vCPUs (AMD EPYC), summing to 27 s.", "Its runs, timed or not, include those on the perfect crystal, and the semilocal search for the defect's structures."]}}